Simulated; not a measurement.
{"formula": "La3As2O", "space_group": "Pnma", "property": "orbital make-up of the electronic states", "method": {"name": "r²SCAN+rVV10, with Löwdin's projections of the states", "program": "our DFT code", "known_error": "In our tests on 61 crystals, our DFT code and VASP agreed within 0.05 eV on a centre and 1 point on a share nine times in ten, but another choice of orbitals often changes a share by 10 to 60% of itself, and typically moves a centre by 0.1 eV, or by 0.3 for an early metal's d and 0.7 for a metal's p."}, "notes": ["Our DFT code projects the states on free atoms' orbitals, made orthogonal by Löwdin's method, and our own script averages over energy, so counts and shares are approximate.", "A shell's centre is the mean energy of the middle 80% of its filled states, over all its element's atoms, and its marks are the means around their 10% and 90% points. Its count includes its share of the bonds, so a formally empty shell has one too.", "What a shell has below the lowest energy that is counted, as in the 2s bands of N, O and F, is left out, so its count can be short.", "Energies are from the Fermi level, and states are counted down to −12 eV, or −17 for As 4s. A shell may have gaps between its marks, so its centre is a mean and needn't be a level. Weight in a distant band can pull a mark far out, and the centre too.", "Densities of states are of both spins, and are converged to about 5%, except beside narrow peaks and in dips. Those at the Fermi level are averaged over about 0.1 eV, so beside a steep edge they take in its tail.", "The rest of the states lies in shells that aren't named, such as most elements' outer s, or in no orbital, as between the atoms. Most metals' empty p shells aren't projected on, so their neighbours' counts and shares take in part of that weight.", "The d shell of La is wide enough to take in part of the neighbours' states, so its weight in the filled states and at the Fermi level can be too high.", "The f shell of La is empty in the free atom, so its count is mixed in from other states, and its weight in the filled states and at the Fermi level depends much on the projection."], "values": {"filled_shells": {"La 5d": {"electrons_per_atom": 1.8, "centre_eV": -3.18, "lower_mark_eV": -8.0, "upper_mark_eV": -0.4}, "La 4f": {"electrons_per_atom": 0.2, "centre_eV": -2.85, "lower_mark_eV": -5.8, "upper_mark_eV": -0.7}, "As 4s": {"electrons_per_atom": 1.5, "centre_eV": -10.58, "lower_mark_eV": -10.9, "upper_mark_eV": -10.3}, "As 4p": {"electrons_per_atom": 3.8, "centre_eV": -2.6, "lower_mark_eV": -3.5, "upper_mark_eV": -1.9}, "O 2p": {"electrons_per_atom": 4.6, "centre_eV": -5.17, "lower_mark_eV": -5.5, "upper_mark_eV": -4.2}}, "states_at_the_fermi_level_per_eV_per_atom": 0.53, "mean_states_per_eV_per_atom_in_ranges_from_the_fermi_level": {"−1.5 to 0 eV": 0.12, "−0.3 to 0 eV": 0.46, "0 to 0.3 eV": 0.54, "0 to 1.5 eV": 0.8}, "shares_at_the_fermi_level_percent": {"La 5d": 81, "La 4f": 8, "As 4p": 4, "O 2p": 2, "the rest": 4}, "states_at_the_fermi_level_per_eV_per_atom_of_its_element": {"La 5d": 0.85, "La 4f": 0.087, "As 4s": 0.004, "As 4p": 0.071, "O 2p": 0.06}}, "structure": {"cell": {"a": 8.609, "b": 4.262, "c": 16.892}, "sites": [["La", "4c", 0.0021, 0.25, 0.1043], ["La", "4c", 0.1365, 0.25, 0.573], ["La", "4c", 0.3303, 0.25, 0.7739], ["As", "4c", 0.2446, 0.25, 0.9613], ["As", "4c", 0.407, 0.25, 0.2153], ["O", "4c", 0.3798, 0.25, 0.6372]], "relaxed_in": "r²SCAN+rVV10", "starting_structure": "a calculated one from the Alexandria database"}, "ground_state": {"method": "r²SCAN+rVV10", "program": "our DFT code", "energy_above_hull_meV_per_atom": 33, "magnetic_order": "none"}, "notes_on_the_results": {"notes": ["Within 1.5 eV of the Fermi level the density of states, per eV and atom and averaged over about 0.1 eV, is highest (1.62) at the upper end of that range. Unaveraged, it is under 0.002, as in a gap or a very light band, from about −1.23 to −0.88 eV."]}, "run_times": {"this_property": ["Our DFT code, r²SCAN+rVV10 single point with density of states (24 atoms, 96 k-points, 512-point k-mesh for the density of states): 1.7 min on 16 vCPUs (AMD EPYC)."]}}